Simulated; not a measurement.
{"formula": "TlCeW2O8", "space_group": "C2/c", "property": "magnetic ordering temperature, exchange couplings and magnons", "method": {"name": "r²SCAN+U (U = 1 eV on Ce and 3 eV on W) fit to collinear orders' energies, with a classical Monte Carlo", "program": "The DFT code and UppASD 6.0.2", "known_error": "Our tests had too few crystals with such spins to give its error."}, "notes": ["These values belong to the calculated collinear order, which may well not be the real one, and another order would have others.", "The couplings are from the energies of collinear orders, with the relaxed crystal held. 16 runs were made, in cells of up to 48 atoms. The k-meshes have 16 to 27 points.", "The Curie–Weiss temperature is much rougher than an ordering temperature, and can have the wrong sign where couplings compete.", "With the same couplings, quantum spins S would have mean-field and Curie–Weiss temperatures (S + 1)/S times as large as these classical ones.", "With a U the couplings and magnons may still be too strong. Classical spins order too low, which can hide that in the temperature.", "The remaining notes are on the crystal's structure and ground state.", "In our tests on UO₂, CeO₂ and CeF₃, the gap in r²SCAN+U was about 1 to 3 eV too narrow (against the measured gaps in Chen and Kaltsoyannis, J. Phys. Chem. C 126, 11426, 2022; Lukens et al., Chemical Science, 2023; and Itoh et al., Journal of Luminescence, 2009).", "With spin–orbit coupling a gap in r²SCAN+U is usually too narrow, so it needn't be nearer the real one than the gap without.", "r²SCAN+U can choose the wrong magnetic order, or give one to a crystal that really has none."], "caution": "The crystal's structure or ground state is in some doubt; see the notes after the results.", "values": {"neel_temperature_K": null}, "structure": {"cell": {"a": 10.926, "b": 10.78, "c": 7.622, "beta": 130.55}, "sites": [["Tl", "4e", 0, 0.2087, 0.25], ["Ce", "4e", 0, 0.7751, 0.25], ["W", "8f", 0.1922, 0.4988, 0.7309], ["O", "8f", 0.0242, 0.3952, 0.9759], ["O", "8f", 0.1342, 0.0773, 0.6899], ["O", "8f", 0.1862, 0.4322, 0.4391], ["O", "8f", 0.2324, 0.1548, 0.1382]], "relaxed_in": "r²SCAN+U (U = 1 eV on Ce and 3 eV on W)", "starting_structure": "a calculated one from the Materials Project"}, "ground_state": {"method": "r²SCAN+U", "program": "dft", "energy_above_hull_meV_per_atom": 0, "magnetic_order": "antiferromagnetic", "kind_of_order_is_decided_in_this_method": false}, "notes_on_the_results": {"notes": ["Because of the f moments of Ce, none of the figures below is given as a value.", "They are fitted to E = −Σ J e·e over pairs of unit vectors, so a positive J favours parallel spins. There are 7 couplings, out to 8.3 Å, which take in those of longer bonds. Of the couplings, 3 are too small to tell from none, and taken as none. The fit misses the energies by 0.00 meV per spin, where those energies span 0.17 meV per spin. The spins are Ce 1.0 μB, by the orders' net moments. Spin–orbit coupling is left out, and the functional describes the f moments of Ce badly, so what follows may be far from the truth.", "The chief couplings in meV, each with the first atom's number of such neighbours and how their spins lie: Ce–Ce −0.07 (2 at 4.19 Å, opposed), +0.01 (2 at 6.17 Å, opposed), −0.01 (2 at 7.05 Å, opposed), +0.01 (4 at 7.67 Å, parallel).", "All of one atom's couplings add up to: Ce +0.18 meV. In such a sum each counts as positive where it favours this order. In the model, parallel spins lie 0.16 meV per spin above this order, with the structure held.", "In the model this order is stable against every small turn, so no spiral, canting or other order lies lower.", "In a classical Monte Carlo (UppASD) it orders at 0.39 K, against 0.71 K in mean field. The Curie–Weiss temperature is −0.50 K for these classical spins.", "Magnons, by UppASD's linear spin-wave theory without anisotropy: their band is 0.42 meV wide, and long waves travel at 0.20 km/s in the fastest direction and 0.09 in the slowest.", "The remaining notes are on the crystal's structure and ground state.", "Learned potentials relaxed some other structures of this formula and put them higher, and DFT didn't calculate them, so one may still be lower.", "The magnetic order is undecided, since the lowest states are too close to rank with confidence.", "The gap depends on the order: in r²SCAN+U and on the same k-points, another state, with a net moment of 1.0 μB per formula unit, has a gap that is 0.05 eV narrower."]}, "run_times": {"this_property": ["r²SCAN+U single point, 2 runs (24 atoms, 3×3×3 k-mesh, spin-polarised): 76 s to 2.0 min each on 4 vCPUs (Intel Xeon).", "r²SCAN+U single point, 14 runs (48 atoms, spin-polarised): from 62 s (16 k-points) to 3.8 min (18 k-points) on 16 vCPUs (Intel Xeon), summing to 28 min.", "UppASD, classical Heisenberg Monte Carlo temperature scan with the model's ground state and spin waves (2 spins and 10 couplings per cell, supercells of some thousands of spins): 28 s on 16 vCPUs (Intel Xeon).", "Together these used 7.7 vCPU-hours."]}}